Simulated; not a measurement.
{"formula": "Pd2Ag6Au3", "space_group": "P-1", "property": "relaxed structure and formation energy", "method": {"name": "r²SCAN", "program": "dft", "known_error": "On alloys and other crystals with few anions or none in our tests, it missed measured formation enthalpies by 0.05 eV per atom and volumes by 1.5% on average."}, "notes": ["A learned potential took the relaxation's first steps, and DFT finished it. No distortion of lower symmetry was looked for, except any that an order of spins or orbitals brings, so the crystal may be unstable against one.", "The values with spin–orbit coupling rest on a further run, with no atom moved. All the others leave it out.", "The hull is built from a list of measured and predicted phases of these elements, in the same method. Most of those were relaxed by a learned potential and then loosely by DFT, which in a few left the potential's cell as it was.", "In our tests the cohesive energies of 22 transition metals missed by 0.4 eV per atom on average, and a compound carries its elements' errors in proportion.", "The states at the Fermi level are averaged over about 0.1 eV.", "A label such as Ag1 counts that element's sites, in the structure's order.", "The formation energy is relative to fcc Pd (ferromagnetic in r²SCAN, unlike the real metal; the moments lower it by about 10 meV per atom), fcc Ag and fcc Au.", "Our list of phases has no other structure of this formula, so none was compared."], "structure": {"cell": {"a": 4.967, "b": 6.449, "c": 6.425, "alpha": 107.24, "beta": 97.29, "gamma": 104.97}, "sites": [["Pd", "2i", 0.4572, 0.8198, 0.0902], ["Ag", "2i", 0.0888, 0.3602, 0.8185], ["Ag", "2i", 0.1838, 0.7289, 0.6409], ["Ag", "2i", 0.2757, 0.0908, 0.4542], ["Au", "1a", 0, 0, 0], ["Au", "2i", 0.3661, 0.46, 0.2705]], "relaxed_in": "r²SCAN", "before_relaxation": {"source": "a calculated one from the Alexandria database", "space_group": "P-1", "cell": {"a": 5.001, "b": 6.525, "c": 6.537, "alpha": 107.33, "beta": 98.01, "gamma": 105.19}, "sites": [["Pd", "2i", 0.4573, 0.8192, 0.0898], ["Ag", "2i", 0.0885, 0.3606, 0.8185], ["Ag", "2i", 0.1832, 0.729, 0.6407], ["Ag", "2i", 0.2759, 0.0909, 0.4544], ["Au", "1a", 0, 0, 0], ["Au", "2i", 0.3668, 0.4588, 0.2698]]}}, "values": {"formation_energy_eV_per_atom": -0.095, "energy_above_hull_meV_per_atom": 9, "cohesive_energy_eV_per_atom": 3.34, "band_gap_eV": 0.0, "states_at_fermi_level_per_eV_per_atom": 0.28, "unenhanced_sommerfeld_coefficient_mJ_per_K2_per_mol_of_atoms": 0.66, "density_g_per_cm3": 13.01, "volume_Å3_per_atom": 16.84, "magnetic_order": "none", "formation_energy_with_spin_orbit_eV_per_atom": -0.095, "band_gap_with_spin_orbit_eV": 0.0, "states_at_fermi_level_with_spin_orbit_per_eV_per_atom": 0.29, "dimensions_of_bonding": 3, "is_polar": false, "nearest_neighbours_Å": {"Ag–Ag": 2.85, "Pd–Ag": 2.85, "Pd–Au": 2.85, "Ag–Au": 2.86}, "neighbours": {"Pd": "7 Ag at 2.85 to 2.92 Å, 4 Au (2 at 2.85, 1 at 2.87 and 1 at 2.88 Å) and 1 Pd at 2.85 Å [cuboctahedron]", "Ag1": "4 Au at 2.86 Å, 3 Pd (1 at 2.86, 1 at 2.87 and 1 at 2.92 Å) and 5 Ag at 2.87 to 2.91 Å [cuboctahedron]", "Ag2": "2 Pd at 2.85 and 2.86 Å, 6 Ag at 2.86 to 2.92 Å and 4 Au at 2.86 to 2.90 Å [cuboctahedron]", "Ag3": "7 Ag at 2.85 to 2.89 Å, 3 Au (1 at 2.86, 1 at 2.88 and 1 at 2.92 Å) and 2 Pd at 2.87 and 2.88 Å [cuboctahedron]", "Au1": "4 Pd (2 at 2.85 and 2 at 2.88 Å), 6 Ag (4 at 2.86 and 2 at 2.88 Å) and 2 Au at 2.91 Å [cuboctahedron]", "Au2": "2 Pd at 2.85 and 2.87 Å, 8 Ag at 2.86 to 2.92 Å and 2 Au at 2.91 Å [cuboctahedron]"}, "lowest_mixture_of_other_formulas": [{"formula": "PdAg2Au", "space_group": "P4/mmm", "share_of_atoms": 0.5, "formation_energy_eV_per_atom": -0.116, "structure_is_from": "Alexandria"}, {"formula": "PdAg5Au2", "space_group": "Pbam", "share_of_atoms": 0.364, "formation_energy_eV_per_atom": -0.09, "structure_is_from": "Alexandria"}, {"formula": "PdAg6Au5", "space_group": "Immm", "share_of_atoms": 0.136, "formation_energy_eV_per_atom": -0.095, "structure_is_from": "Alexandria"}], "energy_above_that_mixture_meV_per_atom": 9}, "notes_on_the_results": {"notes": ["The relaxed crystal is itself among the listed phases, one from Alexandria.", "No lower state came from starting with parallel or opposed spins."]}, "run_times": {"relaxation_and_ground_state": ["The learned potential PET-MAD, first guess at the structure, which DFT may not use (11 atoms): 17 s on 4 vCPUs (AMD EPYC).", "r²SCAN single point (11 atoms, 48 k-points, spin-polarised): 57 s on 4 vCPUs (Intel Xeon).", "r²SCAN single point, 14 runs: from 5 s (11 atoms, 175 k-points, light settings) to 2.2 min (22 atoms, 105 k-points, spin-polarised, light settings) on 16 vCPUs, summing to 9.0 min.", "r²SCAN relaxation (11 atoms, 240 k-points, 5 steps): 1.9 min on 16 vCPUs (Intel Xeon).", "r²SCAN single point with band energies (11 atoms, 240 k-points, bands at 634 k-points): 42 s on 16 vCPUs (AMD EPYC).", "r²SCAN single point with density of states (11 atoms, 96 k-points, 768-point k-mesh for the density of states): 17 s on 16 vCPUs (AMD EPYC).", "r²SCAN+SOC single point with density of states (11 atoms, 96 k-points, 768-point k-mesh for the density of states): 6.2 min on 16 vCPUs (AMD EPYC).", "Together these used 4.9 vCPU-hours."]}}